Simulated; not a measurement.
{"series": "adsorption of a growth species, as the face changes (reaction: As₂(g) → As₂*; crystal: Si; cover: none)", "what_changes": "the face", "about": "These values are gathered from the members' own records, and the series may have further members that aren't given here. A pair of members is compared in the methods that have both. The methods disagree on it if two put it in opposite orders, each by more than any stated margin, and it's otherwise too close to tell if one is within that margin. Signs are counted likewise. A percentage is null where the mean size is within the margin. Agreement between methods doesn't show that they're right.", "quantities": [{"quantity": "the adsorption energy, in eV", "methods_and_checks": ["Plane-wave PAW DFT on slabs in the DFT code, with no zero-point terms. A learned potential proposed the structures, r²SCAN+rVV10 converged them, and any other method is a single point on those. This sort of step hasn't been checked against measurements. Where 17 of our saddles' energies from the gas were set against experiments, mostly for small molecules on silicon and metals, r²SCAN+rVV10 was off by 0.38 eV on average (70% of their mean size), and too low in 16. On the same structures the error was 0.30 eV (55%) in rev-vdW-DF2, 0.28 eV (51%) in RPBE. RPBE has no dispersion term, so can put a state that dispersion binds, as it does a large adsorbed molecule, far too high. The methods' agreement is therefore also counted without it."], "members": [{"member": "(001)-2×1", "r²SCAN+rVV10": -4.2, "HSE06-D3(BJ)": -4.3, "rev-vdW-DF2": -3.68, "RPBE": -3.12}, {"member": "(111)-2×2 with adatoms", "note": "Its own record lists a doubt. It opens a bond of the surface's as it binds.", "r²SCAN+rVV10": -3.29, "HSE06-D3(BJ)": -3.79, "rev-vdW-DF2": -2.98, "RPBE": -2.35}], "agreement": {"margin": 0.03, "all methods but RPBE": {"on_each_member's_sign": {"agree": 2, "disagree": 0}, "on_each_pair's_order": {"agree": 1, "disagree": 0}}, "all methods": {"on_each_member's_sign": {"agree": 2, "disagree": 0}, "on_each_pair's_order": {"agree": 1, "disagree": 0}}, "HSE06-D3(BJ) against r²SCAN+rVV10": {"on_each_member's_sign": {"agree": 2, "disagree": 0}, "on_each_pair's_order": {"agree": 1, "disagree": 0}, "mean_difference": -0.3, "mean_absolute_difference_as_percent_of_the_mean_size": 8.0, "mean_absolute_difference_in_changes_between_members_as_percent_of_their_mean_size": 44.0}, "rev-vdW-DF2 against r²SCAN+rVV10": {"on_each_member's_sign": {"agree": 2, "disagree": 0}, "on_each_pair's_order": {"agree": 1, "disagree": 0}, "mean_difference": 0.415, "mean_absolute_difference_as_percent_of_the_mean_size": 11.1, "mean_absolute_difference_in_changes_between_members_as_percent_of_their_mean_size": 23.1}, "RPBE against r²SCAN+rVV10": {"on_each_member's_sign": {"agree": 2, "disagree": 0}, "on_each_pair's_order": {"agree": 1, "disagree": 0}, "mean_difference": 1.01, "mean_absolute_difference_as_percent_of_the_mean_size": 27.0, "mean_absolute_difference_in_changes_between_members_as_percent_of_their_mean_size": 15.4}}}]}